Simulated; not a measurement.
{"series": "added HX (4.7 per nm², or 7/3 for each (1×1) cell of the unreconstructed face), on a rearranged form of bare β-Si₃N₄(0001)", "what_changes": "the halogen X", "about": "These values are gathered from the members' own records, and the series may have further members that aren't given here. A pair of members is compared in the methods that have both. The methods disagree on it if two put it in opposite orders, each by more than any stated margin, and it's otherwise too close to tell if one is within that margin. Signs are counted likewise. A percentage is null where the mean size is within the margin. Agreement between methods doesn't show that they're right.", "quantities": [{"quantity": "the mean energy of HX(g) → HX(surface, split or whole), in eV", "methods_and_checks": ["r²SCAN+rVV10, on the lowest structures that a search on learned potentials and DFT's relaxations found. A mean or a change counts from the starting surface. RPBE, rev-vdW-DF2 and HSE06 are single points on the r²SCAN+rVV10 structures and lattice, and of those only rev-vdW-DF2 has dispersion. The cell keeps the untreated lattice, so a modified layer can be strained. Energies have no zero-point, thermal or spin–orbit terms, and none is a barrier. These values haven't been checked against measurements. The starting surface is a rearranged form, which a search with nothing added found below the surface as it was first made."], "members": [{"member": "F", "note": "Back bonds broken in the cell: 9. Added atoms that lie beneath a neighbour, other than H on N, O or a halogen: 0. Atoms other than H, N, O, S and halogens that lie over 1.2 Å from the starting places that they best match: 3 Si (up to 2.2 Å). Still whole: 0 of the 7 HF. New bonds among the surface's own atoms: 3 Si–N. These changes count from the rearranged start. Of the back bonds of the surface as it was first made it breaks fewer (none), so some may only undo that rearrangement.", "r²SCAN+rVV10": -4.14, "RPBE": -3.3, "rev-vdW-DF2": -3.75, "HSE06": -3.87}, {"member": "Cl", "note": "Back bonds broken in the cell: 9. Added atoms that lie beneath a neighbour, other than H on N, O or a halogen: 0. Atoms other than H, N, O, S and halogens that lie over 1.2 Å from the starting places that they best match: 3 Si (up to 2.2 Å). Still whole: 0 of the 7 HCl. New bonds among the surface's own atoms: 3 Si–N. These changes count from the rearranged start. Of the back bonds of the surface as it was first made it breaks fewer (none), so some may only undo that rearrangement.", "r²SCAN+rVV10": -3.5, "RPBE": -2.61, "rev-vdW-DF2": -3.18, "HSE06": -3.2}, {"member": "Br", "note": "Back bonds broken in the cell: 9. Added atoms that lie beneath a neighbour, other than H on N, O or a halogen: 0. Atoms other than H, N, O, S and halogens that lie over 1.2 Å from the starting places that they best match: 3 Si (up to 2.2 Å). Still whole: 0 of the 7 HBr. New bonds among the surface's own atoms: 3 Si–N. These changes count from the rearranged start. Of the back bonds of the surface as it was first made it breaks fewer (none), so some may only undo that rearrangement.", "r²SCAN+rVV10": -3.42, "RPBE": -2.5, "rev-vdW-DF2": -3.11, "HSE06": -3.1}], "agreement": {"margin": 0.03, "all methods": {"on_each_member's_sign": {"agree": 3, "disagree": 0}, "on_each_pair's_order": {"agree": 3, "disagree": 0}}, "RPBE against r²SCAN+rVV10": {"on_each_member's_sign": {"agree": 3, "disagree": 0}, "on_each_pair's_order": {"agree": 3, "disagree": 0}, "mean_difference": 0.883, "mean_absolute_difference_as_percent_of_the_mean_size": 24.0, "mean_absolute_difference_in_changes_between_members_as_percent_of_their_mean_size": 11.1}, "rev-vdW-DF2 against r²SCAN+rVV10": {"on_each_member's_sign": {"agree": 3, "disagree": 0}, "on_each_pair's_order": {"agree": 3, "disagree": 0}, "mean_difference": 0.34, "mean_absolute_difference_as_percent_of_the_mean_size": 9.2, "mean_absolute_difference_in_changes_between_members_as_percent_of_their_mean_size": 11.1}, "HSE06 against r²SCAN+rVV10": {"on_each_member's_sign": {"agree": 3, "disagree": 0}, "on_each_pair's_order": {"agree": 3, "disagree": 0}, "mean_difference": 0.297, "mean_absolute_difference_as_percent_of_the_mean_size": 8.0, "mean_absolute_difference_in_changes_between_members_as_percent_of_their_mean_size": 6.9}}}, {"quantity": "the rise of the vacuum level over the slab's inside, in eV", "methods_and_checks": ["r²SCAN+rVV10, on the lowest structures that a search on learned potentials and DFT's relaxations found. A mean or a change counts from the starting surface. RPBE, rev-vdW-DF2 and HSE06 are single points on the r²SCAN+rVV10 structures and lattice, and of those only rev-vdW-DF2 has dispersion. The cell keeps the untreated lattice, so a modified layer can be strained. Energies have no zero-point, thermal or spin–orbit terms, and none is a barrier. These values haven't been checked against measurements. The starting surface is a rearranged form, which a search with nothing added found below the surface as it was first made. A rebuilt layer's shift of levels depends on the structure that its search ended in, which all the methods share. In 76 such layers a second search moved it by a mean 22% (0.24 eV) in r²SCAN+rVV10, and by up to 2 eV, with a change of sign. It moved 78 plain overlayers' shifts by a mean 4%, and seven of those by 0.05 to 0.5 eV."], "members": [{"member": "F", "r²SCAN+rVV10": -0.25, "RPBE": -0.24, "rev-vdW-DF2": -0.27, "HSE06": -0.21}, {"member": "Cl", "r²SCAN+rVV10": -0.15, "RPBE": -0.12, "rev-vdW-DF2": -0.19, "HSE06": -0.14}, {"member": "Br", "r²SCAN+rVV10": -0.15, "RPBE": -0.15, "rev-vdW-DF2": -0.22, "HSE06": -0.15}], "agreement": {"margin": 0.03, "all methods": {"on_each_member's_sign": {"agree": 3, "disagree": 0}, "on_each_pair's_order": {"agree": 2, "disagree": 0, "too_close_to_tell": 1}}, "RPBE against r²SCAN+rVV10": {"on_each_member's_sign": {"agree": 3, "disagree": 0}, "on_each_pair's_order": {"agree": 2, "disagree": 0, "too_close_to_tell": 1}, "mean_difference": 0.0133, "mean_absolute_difference_as_percent_of_the_mean_size": 7.3, "mean_absolute_difference_in_changes_between_members_as_percent_of_their_mean_size": 30.0}, "rev-vdW-DF2 against r²SCAN+rVV10": {"on_each_member's_sign": {"agree": 3, "disagree": 0}, "on_each_pair's_order": {"agree": 2, "disagree": 0, "too_close_to_tell": 1}, "mean_difference": -0.0433, "mean_absolute_difference_as_percent_of_the_mean_size": 23.6, "mean_absolute_difference_in_changes_between_members_as_percent_of_their_mean_size": 50.0}, "HSE06 against r²SCAN+rVV10": {"on_each_member's_sign": {"agree": 3, "disagree": 0}, "on_each_pair's_order": {"agree": 2, "disagree": 0, "too_close_to_tell": 1}, "mean_difference": 0.0167, "mean_absolute_difference_as_percent_of_the_mean_size": 9.1, "mean_absolute_difference_in_changes_between_members_as_percent_of_their_mean_size": 40.0}}}, {"quantity": "the energy to take off SiX₄(g), in eV", "methods_and_checks": ["r²SCAN+rVV10. Each value is one local removal from the lowest structure that a search found, with ligands from within 5 Å. What stays behind was only relaxed, so a value is an upper bound, and can jump by several eV between members with the atom that was within reach and how well its hole heals. All the methods share those structures, so their agreement doesn't make such a jump a trend in etching. None has been checked against a measurement. RPBE, rev-vdW-DF2 and HSE06 are single points on the r²SCAN+rVV10 structures and lattice, and of those only rev-vdW-DF2 has dispersion. The cell keeps the untreated lattice, so a modified layer can be strained. Energies have no zero-point, thermal or spin–orbit terms, and none is a barrier."], "members": [{"member": "F", "note": "Bonds cut: 3 Si–N and 3 Si–F. It had 1 of its 4 ligands, and took 3 from other atoms.", "r²SCAN+rVV10": 9.45, "RPBE": 7.21, "rev-vdW-DF2": 8.65, "HSE06": 8.83}, {"member": "Cl", "note": "Bonds cut: 3 Si–N and 3 Si–Cl. It had 1 of its 4 ligands, and took 3 from other atoms.", "r²SCAN+rVV10": 9.09, "RPBE": 6.25, "rev-vdW-DF2": 8.36, "HSE06": 8.13}, {"member": "Br", "note": "Bonds cut: 3 Si–N and 3 Si–Br. It had 1 of its 4 ligands, and took 3 from other atoms.", "r²SCAN+rVV10": 8.99, "RPBE": 5.86, "rev-vdW-DF2": 8.24, "HSE06": 7.85}], "agreement": {"margin": 0.03, "all methods": {"on_each_member's_sign": {"agree": 3, "disagree": 0}, "on_each_pair's_order": {"agree": 3, "disagree": 0}}, "RPBE against r²SCAN+rVV10": {"on_each_member's_sign": {"agree": 3, "disagree": 0}, "on_each_pair's_order": {"agree": 3, "disagree": 0}, "mean_difference": -2.74, "mean_absolute_difference_as_percent_of_the_mean_size": 29.8, "mean_absolute_difference_in_changes_between_members_as_percent_of_their_mean_size": 193.5}, "rev-vdW-DF2 against r²SCAN+rVV10": {"on_each_member's_sign": {"agree": 3, "disagree": 0}, "on_each_pair's_order": {"agree": 3, "disagree": 0}, "mean_difference": -0.76, "mean_absolute_difference_as_percent_of_the_mean_size": 8.3, "mean_absolute_difference_in_changes_between_members_as_percent_of_their_mean_size": 15.2}, "HSE06 against r²SCAN+rVV10": {"on_each_member's_sign": {"agree": 3, "disagree": 0}, "on_each_pair's_order": {"agree": 3, "disagree": 0}, "mean_difference": -0.907, "mean_absolute_difference_as_percent_of_the_mean_size": 9.9, "mean_absolute_difference_in_changes_between_members_as_percent_of_their_mean_size": 113.0}}}, {"quantity": "the energy to take off NH₃(g), in eV", "methods_and_checks": ["r²SCAN+rVV10. Each value is one local removal from the lowest structure that a search found, with ligands from within 5 Å. What stays behind was only relaxed, so a value is an upper bound, and can jump by several eV between members with the atom that was within reach and how well its hole heals. All the methods share those structures, so their agreement doesn't make such a jump a trend in etching. None has been checked against a measurement. RPBE, rev-vdW-DF2 and HSE06 are single points on the r²SCAN+rVV10 structures and lattice, and of those only rev-vdW-DF2 has dispersion. The cell keeps the untreated lattice, so a modified layer can be strained. Energies have no zero-point, thermal or spin–orbit terms, and none is a barrier."], "members": [{"member": "F", "note": "Bonds cut: 3 Si–N and 3 N–H. It had none of its 3 ligands, and took 3 from other atoms.", "r²SCAN+rVV10": 6.2, "RPBE": 4.63, "rev-vdW-DF2": 5.45, "HSE06": 5.88}, {"member": "Cl", "note": "Bonds cut: 2 Si–N and 2 N–H. It had 1 of its 3 ligands, and took 2 from other atoms.", "r²SCAN+rVV10": 7.12, "RPBE": 5.72, "rev-vdW-DF2": 6.66, "HSE06": 7.06}, {"member": "Br", "note": "Bonds cut: 2 Si–N and 2 N–H. It had 1 of its 3 ligands, and took 2 from other atoms.", "r²SCAN+rVV10": 6.56, "RPBE": 4.93, "rev-vdW-DF2": 5.92, "HSE06": 6.21}], "agreement": {"margin": 0.03, "all methods": {"on_each_member's_sign": {"agree": 3, "disagree": 0}, "on_each_pair's_order": {"agree": 3, "disagree": 0}}, "RPBE against r²SCAN+rVV10": {"on_each_member's_sign": {"agree": 3, "disagree": 0}, "on_each_pair's_order": {"agree": 3, "disagree": 0}, "mean_difference": -1.53, "mean_absolute_difference_as_percent_of_the_mean_size": 23.1, "mean_absolute_difference_in_changes_between_members_as_percent_of_their_mean_size": 25.0}, "rev-vdW-DF2 against r²SCAN+rVV10": {"on_each_member's_sign": {"agree": 3, "disagree": 0}, "on_each_pair's_order": {"agree": 3, "disagree": 0}, "mean_difference": -0.617, "mean_absolute_difference_as_percent_of_the_mean_size": 9.3, "mean_absolute_difference_in_changes_between_members_as_percent_of_their_mean_size": 31.5}, "HSE06 against r²SCAN+rVV10": {"on_each_member's_sign": {"agree": 3, "disagree": 0}, "on_each_pair's_order": {"agree": 3, "disagree": 0}, "mean_difference": -0.243, "mean_absolute_difference_as_percent_of_the_mean_size": 3.7, "mean_absolute_difference_in_changes_between_members_as_percent_of_their_mean_size": 31.5}}}]}